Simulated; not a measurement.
{"formula": "Sc3ZrMn8", "space_group": "P1", "property": "orbital make-up of the electronic states", "method": {"name": "r²SCAN, with Löwdin's projections of the states", "program": "our DFT code", "known_error": "In our tests on 61 crystals, our DFT code and VASP agreed within 0.05 eV on a centre and 1 point on a share nine times in ten, but another choice of orbitals often changes a share by 10 to 60% of itself, and typically moves a centre by 0.1 eV, or by 0.3 for an early metal's d and 0.7 for a metal's p."}, "notes": ["Our DFT code projects the states on free atoms' orbitals, made orthogonal by Löwdin's method, and our own script averages over energy, so counts and shares are approximate.", "A shell's centre is the mean energy of the middle 80% of its filled states, over all its element's atoms, and its marks are the means around their 10% and 90% points. Its count includes its share of the bonds, so a formally empty shell has one too.", "Energies are from the Fermi level, and states are counted down to −12 eV, or −17 for Sc 3d and Zr 4d. A shell may have gaps between its marks, so its centre is a mean and needn't be a level. Weight in a distant band can pull a mark far out, and the centre too.", "Densities of states are of both spins, and are converged to about 5%, except beside narrow peaks and in dips. Those at the Fermi level are averaged over about 0.1 eV, so beside a steep edge they take in its tail.", "The rest of the states lies in shells that aren't named, such as most elements' outer s, or in no orbital, as between the atoms. Most metals' empty p shells aren't projected on, so their neighbours' counts and shares take in part of that weight.", "The d shell of Sc is wide enough to take in part of the neighbours' states, so its weight in the filled states and at the Fermi level can be too high.", "The remaining notes are on the crystal's structure and ground state.", "r²SCAN can give a metal moments that are too large, or that the real one lacks, and can choose the wrong order.", "r²SCAN's large moments on Mn made several metals' volumes over 5% too large in our tests."], "caution": "The crystal's structure or ground state is in some doubt; see the notes after the results.", "structure": {"cell": {"a": 5.178, "b": 5.234, "c": 8.988, "alpha": 74.05, "beta": 73.36, "gamma": 60.36}, "sites": [["Sc", "1a", 0, 0, 0], ["Sc", "1a", 0.1514, 0.1295, 0.6229], ["Sc", "1a", 0.624, 0.6284, 0.1245], ["Zr", "1a", 0.5295, 0.501, 0.4953], ["Mn", "1a", 0.074, 0.5658, 0.3123], ["Mn", "1a", 0.0779, 0.0643, 0.3126], ["Mn", "1a", 0.078, 0.5643, 0.809], ["Mn", "1a", 0.3021, 0.3146, 0.0606], ["Mn", "1a", 0.5745, 0.0666, 0.3129], ["Mn", "1a", 0.5761, 0.0652, 0.8098], ["Mn", "1a", 0.5771, 0.5646, 0.8096], ["Mn", "1a", 0.8431, 0.8169, 0.5616]], "relaxed_in": "r²SCAN", "starting_structure": "a calculated one from the Alexandria database"}, "values": {"filled_shells": {"Sc 3d": {"electrons_per_atom": 1.9, "centre_eV": -1.45, "lower_mark_eV": -3.8, "upper_mark_eV": -0.2}, "Zr 4d": {"electrons_per_atom": 3.3, "centre_eV": -1.64, "lower_mark_eV": -3.9, "upper_mark_eV": -0.3}, "Mn 3d": {"electrons_per_atom": 5.6, "centre_eV": -2.87, "lower_mark_eV": -4.0, "upper_mark_eV": -0.9}}, "states_at_the_fermi_level_per_eV_per_atom": 0.81, "mean_states_per_eV_per_atom_in_ranges_from_the_fermi_level": {"−1.5 to 0 eV": 0.91, "−0.3 to 0 eV": 0.91, "0 to 0.3 eV": 0.77, "0 to 1.5 eV": 1.2}, "shares_at_the_fermi_level_percent": {"Mn 3d": 46, "Sc 3d": 25, "Zr 4d": 9, "the rest": 20}, "states_at_the_fermi_level_per_eV_per_atom_of_its_element": {"Sc 3d": 0.82, "Zr 4d": 0.89, "Mn 3d": 0.55}}, "ground_state": {"method": "r²SCAN", "program": "our DFT code", "energy_above_hull_meV_per_atom": 24, "magnetic_order": "ferrimagnetic", "kind_of_order_is_decided_in_this_method": false}, "notes_on_the_results": {"notes": ["Within 1.5 eV of the Fermi level the density of states, per eV and atom and averaged over about 0.1 eV, is highest (1.58) at +1.10 eV. Within 1.5 eV of the Fermi level it is lowest (0.56) at the lower end of that range.", "The remaining notes are on the crystal's structure and ground state.", "The crystal's relaxation began in space group R3m with 12 atoms in the primitive cell, and didn't keep that symmetry.", "The magnetic order is undecided, since the lowest states are too close to rank with confidence."]}, "run_times": {"this_property": ["Our DFT code, r²SCAN single point with density of states (12 atoms, 256 k-points, 1,800-point k-mesh for the density of states, spin-polarised): 7.0 min on 16 vCPUs (AMD EPYC)."]}}